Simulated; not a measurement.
{"formula": "La2AgSbS5", "space_group": "Cmc2_1", "property": "Mössbauer parameters", "of": {"nucleus": "121Sb"}, "method": {"name": "r²SCAN", "program": "dft", "known_error": "In our tests its isomer shifts missed 16 measured ones by 0.5 mm/s on average, and its quadrupole couplings missed 83 measured ones of various elements, three of them Sb's, by 10% in the median."}, "notes": ["The parameters are for atoms at rest. Velocities are for the γ ray of 37.13 keV. The coupling is eQVzz, for the ground level's tabulated quadrupole moment Q of −543 mb (Stone, IAEA, INDC(NDS)-0833, 2021).", "The isomer shift is against InSb, from the density at the nucleus by a straight line that is fitted to the measured shifts of 16 sites. In our tests that line put InSb itself at +0.47 mm/s, and not at zero. How well it ranks similar crystals hasn't been tested.", "Spin–orbit coupling is left out, which can move the gradients at and beside Sb. In our tests it moved some heavy elements' by next to nothing, and Bi's in Bi₂Se₃ by over half.", "The remaining notes are on the crystal's structure and ground state.", "r²SCAN puts Cu's and Ag's filled d levels too high, so such a compound's gap is typically 0.6 to 1.1 eV too narrow, and can close."], "structure": {"cell": {"a": 4.101, "b": 17.599, "c": 11.69}, "sites": [["Ag", "4a", 0, 0.2243, 0], ["La", "4a", 0, 0.1148, 0.3344], ["La", "4a", 0, 0.1342, 0.7137], ["Sb", "4a", 0, 0.4143, 0.5187], ["S", "4a", 0, 0.021, 0.1103], ["S", "4a", 0, 0.289, 0.36], ["S", "4a", 0, 0.3111, 0.693], ["S", "4a", 0, 0.3646, 0.031], ["S", "4a", 0, 0.4837, 0.3191]], "relaxed_in": "r²SCAN", "starting_structure": "a calculated one from the Alexandria database"}, "values": {"sites": {"Sb": {"isomer_shift_mm_per_s": -7.97, "quadrupole_coupling_mm_per_s": 1.37, "Vzz_1e21_V_per_m2": -3.13, "asymmetry": 0.53, "Vzz_axis": "towards a neighbouring S"}}}, "ground_state": {"method": "r²SCAN", "program": "dft", "energy_above_hull_meV_per_atom": 95, "magnetic_order": "none"}, "notes_on_the_results": {"notes": ["By Löwdin's projections, Sb's valence shell holds 1.91 s and 2.39 p electrons, of which the p orbital along the axis of Vzz holds 0.80 electrons, and the two across it 0.79 each on average. These counts move charge from anions to cations, so they compare only between sites with like neighbours, and to about 0.03 electron. In our tests an imbalance of under 0.2 electron followed the gradient poorly. In a few test crystals an s electron was worth about −19 mm/s of shift, and a p electron +1."]}, "run_times": {"this_property": ["r²SCAN single point with electric field gradients (18 atoms, 120 k-points): 36 s on 4 vCPUs (AMD EPYC).", "r²SCAN single point (18 atoms, 120 k-points): 70 s on 4 vCPUs (AMD EPYC).", "Together these used 7.1 vCPU-minutes."]}}